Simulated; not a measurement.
{"formula": "Nd3CuGeS7", "space_group": "P6_3", "property": "surface energy and band edges", "of": {"face": "(1 1 -2 1)", "terminations": ["S (out of Nd2S2), with Nd2S (out of Nd2GeS2) at 1.13 Å, Cu at 1.63 Å, S at 1.86 Å, S at 2.19 Å and S at 2.76 Å beneath it as cut", "S, with S at 0.58 Å, Nd at 1.17 Å, GeS (out of Nd2GeS2) at 1.40 Å, S at 1.92 Å, S at 2.26 Å, Nd2S (out of Nd2S2) at 2.70 Å and NdCu at 2.94 Å beneath it as cut"]}, "method": {"name": "r²SCAN on a slab", "program": "our DFT code"}, "notes": ["The cut isn't flat, but goes round some atoms.", "The cut breaks 16.8 Nd–S (2.84 to 3.19 Å) bonds per nm², besides 0.7 Cu–Cu (2.93 Å) and 0.7 Nd–Cu (3.20 Å) contacts, for the two new faces together.", "The slab's two sides differ, so its energy and stress are their means, and any pair of numbers is in the order of the terminations.", "The slab is bare and stoichiometric. A learned potential (PET-OMat) chose its cut.", "The remaining notes are on the crystal's structure and ground state.", "Nd is calculated as trivalent, with its 4f electrons held in the core, so their moment and levels are left out. Its PAW file is pslibrary's, regenerated with an added f projector that was set by agreement with VASP.", "r²SCAN puts Cu's and Ag's filled d levels too high, so such a compound's gap is typically 0.6 to 1.1 eV too narrow, and can close."], "caution": "Some of these results are doubtful; see the notes after them.", "structure": {"cell": {"a": 10.191, "c": 5.857}, "sites": [["Nd", "6c", 0.1276, 0.3567, 0], ["Cu", "2a", 0, 0, 0.4686], ["Ge", "2b", "1/3", "2/3", 0.5832], ["S", "2b", "1/3", "2/3", 0.2106], ["S", "6c", 0.0905, 0.2514, 0.4795], ["S", "6c", 0.1051, 0.5838, 0.7354]], "relaxed_in": "r²SCAN", "starting_structure": "a calculated one from the Materials Project", "slab": {"atoms": 120, "thickness_A": 19.2, "surface_cell": {"a": 11.75, "b": 11.75, "gamma": 97.3}}}, "values": {"mean_surface_energy_J_per_m2": null, "ionisation_energy_eV": null, "electron_affinity_eV": null}, "ground_state": {"method": "r²SCAN", "program": "our DFT code", "energy_above_hull_meV_per_atom": 0, "magnetic_order_without_4f_moments": "none"}, "notes_on_the_results": {"notes": ["As cut, the slab has an electric field inside, from a polar cut or from charge that passes between its sides, and it wasn't relaxed. Another termination of this face needn't have one. Such a field tilts a slab's levels, and makes its energy depend on its thickness. So its figures are unreliable, and none is given as a value."], "on_the_method": {"known_error": "None applies, since it gives no value."}}, "run_times": {"this_property": ["The learned potential PET-OMat, first guess at the structure, which DFT may not use (24 atoms): 10 s on 4 vCPUs (AMD EPYC).", "The learned potential PET-OMat, screening and relaxations of candidate slabs, 5 runs (at most 128 atoms): from 70 s (1 face) to 6.8 min (13 faces) on 16 vCPUs, summing to 14 min.", "Our DFT code, r²SCAN relaxation in a fixed cell, 6 runs (cell with vacuum): from 34 s (48 atoms, 6 k-points, 5 steps) to 62 s (72 atoms, 6 k-points, 5 steps) on 16 vCPUs (Intel Xeon), summing to 5.2 min.", "Our DFT code, r²SCAN single point, 23 runs: from 17 s (48 atoms, 6 k-points, cell with vacuum) to 32 min (120 atoms, 30 k-points, cell with vacuum) on 16 vCPUs, summing to 2.1 h.", "Our DFT code, r²SCAN single point, 7 runs: from 19 s (24 atoms, 20 k-points) to 1.7 min (48 atoms, 3 k-points, cell with vacuum) on 4 vCPUs (Intel Xeon), summing to 7.3 min.", "Our DFT code, r²SCAN single point with band energies, 3 runs (72 atoms, 8 k-points, bands at 18 k-points, cell with vacuum): 2.4 to 4.6 min each on 16 vCPUs (Intel Xeon), summing to 10 min.", "Our DFT code, r²SCAN single point with band energies, 2 runs (24 atoms, bands at 1 k-point): 14 s (16 k-points) and 30 s (36 k-points) on 4 vCPUs (Intel Xeon).", "Our DFT code, HSE06 single point with band energies (24 atoms, 36 k-points, bands at 3 k-points): 5.1 min on 16 vCPUs (Intel Xeon).", "Our DFT code, HSE06 single point, 3 runs (48 atoms, cell with vacuum): from 13 min (3 k-points) to 52 min (6 k-points) on 16 vCPUs (Intel Xeon), summing to 82 min.", "Together these used 66 vCPU-hours.", "These runs were for 9 cuts of its faces together."]}}